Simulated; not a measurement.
{"formula": "Mg15Si", "space_group": "P-6m2", "property": "shifts of the vibrations at Γ with pressure", "method": {"name": "harmonic modes at Γ, from force constants by perturbation theory in r²SCAN, in cells with 2% less and more volume, with the shape and atoms relaxed", "program": "The DFT code, with our own scripts for the modes and their slopes", "known_error": "In our only test on a metal, Sb, the slope was nearly twice the measured one, while in 14 insulators without moments, half of 62 measured slopes, all under 10 cm⁻¹ per GPa, were met within 0.4."}, "notes": ["A Grüneisen parameter is −d ln ν/d ln V, and a slope is that times the frequency over the bulk modulus, both at zero pressure and 0 K.", "In our tests, two codes' Grüneisen parameters differed by up to 0.15 for lines above 170 cm⁻¹, and mostly by up to 0.4 for those from 90 to 150, and none under 90 was compared. For a line near 90 cm⁻¹ that pressure softens fast, they were −5.9 and −4.4.", "In our tests on 20 non-magnetic metals in r²SCAN, 1.5 times the k-points along each axis changed the highest line's Grüneisen parameter by 3% or less in 18, and by 10 and 14% in the other two.", "The k-points can move a metal's low modes far: in our tests a denser mesh raised one by half in one metal, and made a large imaginary one real in another."], "caution": "Some of these results are doubtful; see the notes after them.", "values": {"highest_mode_slope_cm-1_per_GPa": 10.0, "highest_mode_gruneisen_parameter": 1.5, "least_gruneisen_parameter_of_modes_from_50_cm-1": 1.2, "modes": [{"frequency_cm-1": 71, "symmetry": "A2′", "allowed_in": "neither Raman nor infrared", "gruneisen_parameter": 3.6, "slope_cm-1_per_GPa": 6.1, "kinetic_energy_and_motion": "Mg 100%"}, {"frequency_cm-1": 90, "symmetry": "E″", "allowed_in": "Raman", "gruneisen_parameter": 1.6, "slope_cm-1_per_GPa": 3.4, "kinetic_energy_and_motion": "Mg 100%"}, {"frequency_cm-1": 95, "symmetry": "E′", "allowed_in": "Raman and infrared", "gruneisen_parameter": 1.6, "slope_cm-1_per_GPa": 3.6, "kinetic_energy_and_motion": "Mg 99%"}, {"frequency_cm-1": 113, "symmetry": "E′", "allowed_in": "Raman and infrared", "gruneisen_parameter": 2.3, "slope_cm-1_per_GPa": 6.2, "kinetic_energy_and_motion": "Mg 62%, Si 38%"}, {"frequency_cm-1": 127, "symmetry": "A2″", "allowed_in": "infrared", "gruneisen_parameter": 2.3, "slope_cm-1_per_GPa": 7.0, "kinetic_energy_and_motion": "Si 68%, Mg 32%"}, {"frequency_cm-1": 134, "symmetry": "E′", "allowed_in": "Raman and infrared", "gruneisen_parameter": 1.8, "slope_cm-1_per_GPa": 5.8, "kinetic_energy_and_motion": "Si 50%, Mg 50%"}, {"frequency_cm-1": 144, "symmetry": "E″", "allowed_in": "Raman", "gruneisen_parameter": 1.3, "slope_cm-1_per_GPa": 4.6, "kinetic_energy_and_motion": "Mg 100%"}, {"frequency_cm-1": 149, "symmetry": "E′", "allowed_in": "Raman and infrared", "gruneisen_parameter": 1.2, "slope_cm-1_per_GPa": 4.2, "kinetic_energy_and_motion": "Mg 100%"}, {"frequency_cm-1": 158, "symmetry": "A2″", "allowed_in": "infrared", "gruneisen_parameter": 1.6, "slope_cm-1_per_GPa": 6.0, "kinetic_energy_and_motion": "Mg 77%, Si 23%"}, {"frequency_cm-1": 161, "symmetry": "A2′", "allowed_in": "neither Raman nor infrared", "gruneisen_parameter": 1.2, "slope_cm-1_per_GPa": 4.6, "kinetic_energy_and_motion": "Mg 100%"}, {"frequency_cm-1": 166, "symmetry": "E′", "allowed_in": "Raman and infrared", "gruneisen_parameter": 1.3, "slope_cm-1_per_GPa": 5.2, "kinetic_energy_and_motion": "Mg 97%"}, {"frequency_cm-1": 171, "symmetry": "E″", "allowed_in": "Raman", "gruneisen_parameter": 1.33, "slope_cm-1_per_GPa": 5.4, "kinetic_energy_and_motion": "Mg 100%"}, {"frequency_cm-1": 176, "symmetry": "A1′", "allowed_in": "Raman", "gruneisen_parameter": 1.35, "slope_cm-1_per_GPa": 5.6, "kinetic_energy_and_motion": "Mg 100%"}, {"frequency_cm-1": 176, "symmetry": "E″", "allowed_in": "Raman", "gruneisen_parameter": 1.25, "slope_cm-1_per_GPa": 5.2, "kinetic_energy_and_motion": "Mg 100%"}, {"frequency_cm-1": 177, "symmetry": "A1″", "allowed_in": "neither Raman nor infrared", "gruneisen_parameter": 1.27, "slope_cm-1_per_GPa": 5.3, "kinetic_energy_and_motion": "Mg 100%"}, {"frequency_cm-1": 194, "symmetry": "A1′", "allowed_in": "Raman", "gruneisen_parameter": 1.49, "slope_cm-1_per_GPa": 6.9, "kinetic_energy_and_motion": "Mg 100%"}, {"frequency_cm-1": 196, "symmetry": "E′", "allowed_in": "Raman and infrared", "gruneisen_parameter": 1.42, "slope_cm-1_per_GPa": 6.6, "kinetic_energy_and_motion": "Mg 99%"}, {"frequency_cm-1": 199, "symmetry": "A2″", "allowed_in": "infrared", "gruneisen_parameter": 1.48, "slope_cm-1_per_GPa": 7.0, "kinetic_energy_and_motion": "Mg 99%"}, {"frequency_cm-1": 201, "symmetry": "A2′", "allowed_in": "neither Raman nor infrared", "gruneisen_parameter": 1.34, "slope_cm-1_per_GPa": 6.4, "kinetic_energy_and_motion": "Mg 100%"}, {"frequency_cm-1": 206, "symmetry": "A2″", "allowed_in": "infrared", "gruneisen_parameter": 1.6, "slope_cm-1_per_GPa": 7.8, "kinetic_energy_and_motion": "Mg 99%"}, {"frequency_cm-1": 223, "symmetry": "E″", "allowed_in": "Raman", "gruneisen_parameter": 1.46, "slope_cm-1_per_GPa": 7.7, "kinetic_energy_and_motion": "Mg 100%"}, {"frequency_cm-1": 231, "symmetry": "E′", "allowed_in": "Raman and infrared", "gruneisen_parameter": 1.46, "slope_cm-1_per_GPa": 8.0, "kinetic_energy_and_motion": "Mg 100%"}, {"frequency_cm-1": 252, "symmetry": "A1′", "allowed_in": "Raman", "gruneisen_parameter": 1.52, "slope_cm-1_per_GPa": 9.1, "kinetic_energy_and_motion": "Mg 100%"}, {"frequency_cm-1": 255, "symmetry": "A2″", "allowed_in": "infrared", "gruneisen_parameter": 1.68, "slope_cm-1_per_GPa": 10.2, "kinetic_energy_and_motion": "Mg 99%"}, {"frequency_cm-1": 258, "symmetry": "E′", "allowed_in": "Raman and infrared", "gruneisen_parameter": 1.57, "slope_cm-1_per_GPa": 9.6, "kinetic_energy_and_motion": "Mg 100%"}, {"frequency_cm-1": 264, "symmetry": "E′", "allowed_in": "Raman and infrared", "gruneisen_parameter": 1.61, "slope_cm-1_per_GPa": 10.1, "kinetic_energy_and_motion": "Mg 100%"}, {"frequency_cm-1": 265, "symmetry": "A1′", "allowed_in": "Raman", "gruneisen_parameter": 1.57, "slope_cm-1_per_GPa": 9.9, "kinetic_energy_and_motion": "Mg 100%"}, {"frequency_cm-1": 276, "symmetry": "A1′", "allowed_in": "Raman", "gruneisen_parameter": 1.55, "slope_cm-1_per_GPa": 10.1, "kinetic_energy_and_motion": "Mg 100%"}, {"frequency_cm-1": 277, "symmetry": "E″", "allowed_in": "Raman", "gruneisen_parameter": 1.53, "slope_cm-1_per_GPa": 10.1, "kinetic_energy_and_motion": "Mg 100%"}, {"frequency_cm-1": 281, "symmetry": "A2″", "allowed_in": "infrared", "gruneisen_parameter": 1.5, "slope_cm-1_per_GPa": 10.0, "kinetic_energy_and_motion": "Mg 100%"}], "bulk_modulus_GPa": 42, "percent_change_of_axes_for_1_percent_of_volume": {"a": 0.34, "c": 0.32}}, "structure": {"cell": {"a": 6.283, "c": 10.193}, "sites": [["Mg", "1a", 0, 0, 0], ["Mg", "2h", "1/3", "2/3", 0.2478], ["Mg", "3j", 0.5016, 0.4984, 0], ["Mg", "3k", 0.4974, 0.5026, 0.5], ["Mg", "6n", 0.8354, 0.1646, 0.2578], ["Si", "1b", 0, 0, 0.5]], "relaxed_in": "r²SCAN", "starting_structure": "a calculated one from the Alexandria database"}, "ground_state": {"method": "r²SCAN", "program": "dft", "energy_above_hull_meV_per_atom": 68, "magnetic_order": "none"}, "notes_on_the_results": {"notes": ["If it's really a metal, free electrons largely hide the infrared lines.", "A separate calculation of its harmonic spectrum, by frozen waves, found no imaginary mode at its own wavevectors."]}, "run_times": {"this_property": ["r²SCAN relaxation in a fixed cell, 5 runs (16 atoms, 320 k-points): from 8 s (1 step) to 36 s (3 steps) on 16 vCPUs, summing to 91 s.", "r²SCAN DFPT Γ-point phonons with their ground state, 3 runs (16 atoms, 320 k-points): 28 to 34 min each on 16 vCPUs (Intel Xeon), summing to 94 min.", "Together these used 26 vCPU-hours."]}}